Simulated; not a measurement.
{"formula": "Na3LiCrSbO6", "space_group": "C2", "property": "relaxed structure and formation energy", "method": {"name": "r²SCAN+U (U = 1 eV on Cr)", "program": "dft", "known_error": "On oxides and halides with a U in our tests, it missed measured formation enthalpies by 0.03 eV per atom and volumes by 1% on average. Its competing phases and elements may have used any of our builds. Put on one zero, their energies agreed within 0.13 meV per atom in nine of ten, but about one magnetic run in fifty ended in another state."}, "notes": ["A learned potential took the relaxation's first steps, and DFT finished it. No distortion of lower symmetry was looked for, except any that an order of spins or orbitals brings, so the crystal may be unstable against one.", "The values with spin–orbit coupling rest on a further run, with no atom moved and the spins started along c. All the others leave it out.", "The hull is built from a list of measured and predicted phases of these elements, in the same method. Most of those were relaxed by a learned potential and then loosely by DFT, which in a few left the potential's cell as it was.", "The energies of the metals with a U, and of O₂, F₂ and Cl₂, each have a shift that is fitted to measured formation enthalpies.", "A label such as Na1 counts that element's sites, in the structure's order.", "Our list of phases has no other structure of this formula, so none was compared.", "Its gap is called direct or indirect in the zone of the magnetic cell, which is twice as large as the crystal's primitive cell and folds its bands.", "In our tests on oxides, the gap in r²SCAN with a U missed measured ones by 0.5 eV on average, and was about as often too wide as too narrow.", "r²SCAN+U can choose the wrong magnetic order, or give one to a crystal that really has none."], "values": {"formation_energy_eV_per_atom": -2.092, "energy_above_hull_meV_per_atom": 0, "band_gap_eV": 3.23, "gap_is_direct": false, "least_direct_gap_eV": 3.26, "density_g_per_cm3": 4.48, "volume_Å3_per_atom": 10.68, "magnetic_order": "antiferromagnetic", "kind_of_order_is_decided_in_this_method": true, "net_moment_μB_per_formula_unit": 0.0, "formation_energy_with_spin_orbit_eV_per_atom": -2.089, "band_gap_with_spin_orbit_eV": 3.23, "dimensions_of_bonding": 3, "is_polar": true, "nearest_neighbours_Å": {"Sb–O": 2.01, "Cr–O": 2.03, "Li–O": 2.16, "Na–O": 2.28}, "neighbours": {"Na1, Na2 and Na3": "6 O at 2.28 to 2.43 Å [NaO₆ octahedron, angles 76 to 105°]", "Li": "6 O (2 at 2.16 and 4 at 2.17 Å) [LiO₆ octahedron, angles 82 to 97°]", "Cr": "6 O at 2.03 Å [CrO₆ octahedron, angles 81 to 94°]", "Sb": "6 O at 2.01 Å [SbO₆ octahedron, angles 82 to 93°]", "O1, O2 and O3": "1 Sb at 2.01 Å, 1 Cr at 2.03 Å, 1 Li at 2.16 to 2.17 Å and 3 Na at 2.28 to 2.43 Å"}, "shortest_distances_of_other_pairs_Å": {"Na–Na": 2.88, "Li–Cr": 3.03, "Cr–Sb": 3.04, "Li–Sb": 3.04, "Na–Li": 3.15, "Na–Cr": 3.17, "Na–Sb": 3.19}, "lowest_mixture_of_other_formulas": [{"formula": "Na4CrSbO6", "space_group": "C2", "share_of_atoms": 0.75, "formation_energy_eV_per_atom": -2.03, "structure_is_from": "OQMD"}, {"formula": "Li4CrSbO6", "space_group": "C2", "share_of_atoms": 0.25, "formation_energy_eV_per_atom": -2.215, "structure_is_from": "OQMD"}], "energy_above_that_mixture_meV_per_atom": -16}, "structure": {"cell": {"a": 5.267, "b": 9.122, "c": 5.613, "beta": 108.19}, "sites": [["Na", "2a", 0, 0, 0], ["Na", "2a", 0, 0.3152, 0], ["Na", "2a", 0, 0.6654, 0], ["Li", "2b", 0, 0.1591, 0.5], ["Cr", "2b", 0, 0.8268, 0.5], ["Sb", "2b", 0, 0.4925, 0.5], ["O", "4c", 0.2123, 0.6581, 0.7031], ["O", "4c", 0.2443, 0.3385, 0.7043], ["O", "4c", 0.249, 0.982, 0.7045]], "relaxed_in": "r²SCAN+U (U = 1 eV on Cr)", "before_relaxation": {"source": "a calculated one from the Open Quantum Materials Database", "space_group": "C2", "cell": {"a": 5.276, "b": 9.134, "c": 5.568, "beta": 108.3}, "sites": [["Na", "2a", 0, 0, 0], ["Na", "2a", 0, 0.3133, 0], ["Na", "2a", 0, 0.6649, 0], ["Li", "2b", 0, 0.1584, 0.5], ["Cr", "2b", 0, 0.8263, 0.5], ["Sb", "2b", 0, 0.4918, 0.5], ["O", "4c", 0.2161, 0.6574, 0.7058], ["O", "4c", 0.2438, 0.3365, 0.708], ["O", "4c", 0.2491, 0.9827, 0.7087]]}}, "notes_on_the_results": {"notes": ["Through its 6 O, each Na shares edges with 6 Na, 2 Li, 2 Cr and 2 Sb, and corners with 2 Li, 2 Cr and 2 Sb. Through its 6 O, Li shares edges with 6 Na, 3 Cr and 3 Sb, and corners with 6 Na. Through its 6 O, Cr shares edges with 6 Na, 3 Li and 3 Sb, and corners with 6 Na. Through its 6 O, Sb shares edges with 6 Na, 3 Li and 3 Cr, and corners with 6 Na.", "The formation energy is relative to bcc Na, bcc Li, Cr's fitted energy, rhombohedral Sb and O₂'s fitted energy.", "Occupations of the d shells' natural orbitals, out of 1 for each spin, with U = 1 eV on Cr: Cr, majority 0.99 × 2, 0.98, 0.31 × 2 and minority 0.24, 0.23, 0.09 × 2, 0.08."]}, "run_times": {"relaxation_and_ground_state": ["The learned potential PET-OMat, first guess at the structure, which DFT may not use (12 atoms): 16 s on 4 vCPUs (AMD EPYC).", "r²SCAN+U single point, 8 runs: from 17 s (12 atoms, 84 k-points, light settings) to 30 s (24 atoms, 42 k-points, spin-polarised, light settings) on 4 vCPUs (Intel Xeon), summing to 3.1 min.", "r²SCAN+U single point, 5 runs (spin-polarised): from 8 s (24 atoms, 48 k-points, light settings) to 44 s (24 atoms, 144 k-points) on 16 vCPUs, summing to 1.9 min.", "r²SCAN+U relaxation (12 atoms, 84 k-points, spin-polarised, 6 steps): 18 s on 16 vCPUs (Intel Xeon).", "r²SCAN+U single point with band energies, 3 runs (24 atoms, spin-polarised): from 16 s (32 k-points, bands at 13 k-points) to 1.7 min (144 k-points, bands at 145 k-points) on 16 vCPUs (Intel Xeon), summing to 3.1 min.", "r²SCAN+U+SOC single point with band energies (24 atoms, 32 k-points, bands at 13 k-points): 75 s on 16 vCPUs (Intel Xeon).", "Together these used 2.0 vCPU-hours."]}}